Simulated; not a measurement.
{"formula": "KAgFeCl5", "space_group": "C2/c", "property": "orbital make-up of the electronic states", "method": {"name": "r²SCAN+U+rVV10 (U = 2.5 eV on Fe), with Löwdin's projections of the states", "program": "our DFT code", "known_error": "In our tests on eleven compounds of Cr to Ni, VASP's U, which acts on other orbitals than our DFT code's, gave the d states 1 to 9 points more of the valence edge, in one made the lowest empty state another band's, and moved the d states' centre up by up to 0.4 eV and the anion's p down by up to 0.6 in the five where those were compared, while another choice of orbitals often changes a share by 10 to 60% of itself."}, "notes": ["Our DFT code projects the states on free atoms' orbitals, made orthogonal by Löwdin's method, and our own script averages over energy, so counts and shares are approximate.", "A shell's centre is the mean energy of the middle 80% of its filled states, over all its element's atoms, and its marks are the means around their 10% and 90% points. Its count includes its share of the bonds, so a formally empty shell has one too.", "Energies are from the valence-band top, and states are counted down to −12 eV, or −17 for K 3p and Cl 3p. A shell may have gaps between its marks, so its centre is a mean and needn't be a level. Weight in a distant band can pull a mark far out, and the centre too.", "The U lowers the filled states of the shell that it acts on and raises the empty ones, so these figures depend on its size.", "The shares of the highest filled and the lowest empty state are means over any states that are degenerate with them. Those within 0.3 eV can differ, since a flatter band nearby can outweigh that state.", "The rest of the states lies in shells that aren't named, such as most elements' outer s, or in no orbital, as between the atoms. Most metals' empty p shells aren't projected on, so their neighbours' counts and shares take in part of that weight.", "The remaining notes are on the crystal's structure and ground state.", "In our tests on five chlorides and bromides, the gap in r²SCAN with a U was up to 1.5 eV too narrow.", "r²SCAN+U+rVV10 can choose the wrong magnetic order, or give one to a crystal that really has none."], "structure": {"cell": {"a": 8.962, "b": 12.059, "c": 8.653, "beta": 111.29}, "sites": [["K", "4e", 0, 0.3421, 0.25], ["Ag", "4a", 0, 0, 0], ["Fe", "4e", 0, 0.6726, 0.25], ["Cl", "4e", 0, 0.0896, 0.25], ["Cl", "8f", 0.1309, 0.2222, 0.6329], ["Cl", "8f", 0.1639, 0.4338, 0.9489]], "relaxed_in": "r²SCAN+U+rVV10 (U = 2.5 eV on Fe)", "starting_structure": "a calculated one from the Alexandria database"}, "values": {"filled_shells": {"K 3p": {"electrons_per_atom": 6.0, "centre_eV": -12.93, "lower_mark_eV": -13.0, "upper_mark_eV": -12.9}, "Ag 4d": {"electrons_per_atom": 9.8, "centre_eV": -2.14, "lower_mark_eV": -3.8, "upper_mark_eV": -0.8}, "Fe 3d": {"electrons_per_atom": 5.8, "centre_eV": -6.77, "lower_mark_eV": -7.5, "upper_mark_eV": -2.9}, "Cl 3p": {"electrons_per_atom": 5.6, "centre_eV": -3.14, "lower_mark_eV": -4.7, "upper_mark_eV": -1.6}}, "shares_within_0.3_eV_of_the_valence_band_top_percent": {"Ag 4d": 45, "Cl 3p": 39, "Fe 3d": 4, "the rest": 11}, "shares_within_0.3_eV_of_the_conduction_band_bottom_percent": {"Fe 3d": 79, "Cl 3p": 18, "Ag 4d": 1, "the rest": 3}, "shares_of_the_highest_filled_state_percent": {"Ag 4d": 45, "Cl 3p": 41, "Fe 3d": 2, "the rest": 12}, "shares_of_the_lowest_empty_state_percent": {"Fe 3d": 79, "Cl 3p": 17, "Ag 4d": 2, "the rest": 2}}, "ground_state": {"method": "r²SCAN+U+rVV10", "program": "our DFT code", "energy_above_hull_meV_per_atom": 35, "magnetic_order": "antiferromagnetic"}, "notes_on_the_results": {"notes": ["The highest energy at which K 3p holds most of the states is −12.86 eV, and the next band begins 5.30 eV above that."]}, "run_times": {"this_property": ["Our DFT code, r²SCAN+U+rVV10 single point with density of states (32 atoms, 48 k-points, 240-point k-mesh for the density of states, spin-polarised): 4.5 min on 16 vCPUs (Intel Xeon)."]}}